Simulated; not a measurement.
{"formula": "KCr(C2O4)2·2H2O", "space_group": "C2/m", "property": "effective masses", "method": {"name": "r²SCAN+U without spin–orbit coupling or phonons, as the bare bands' conductivity masses, averaged over each edge's carriers at 300 K", "program": "The DFT code and BoltzTraP2 26.3.1"}, "notes": ["A carrier's mass is the harmonic mean over directions.", "The distance to the next band is the least at one k-point, among the states within 0.1 eV of the edge.", "A density-of-states mass is that of one band with both spins which would hold as many carriers.", "The moments are held in their order, which a real crystal may have lost at 300 K. Another order, even of nearly the same energy, can halve or double a heavy mass.", "These masses can depend strongly on the U, and with the same U two codes differed by a quarter in one of our tests. Real carriers in such a crystal may hop as small polarons, which are left out.", "Coordinates of k are in the reciprocal axes of the conventional cell.", "The remaining notes are on the crystal's structure and ground state.", "In our tests on oxides, the gap in r²SCAN with a U missed measured ones by 0.5 eV on average, and was about as often too wide as too narrow.", "r²SCAN+U can choose the wrong magnetic order, or give one to a crystal that really has none."], "caution": "Some of these results are doubtful; see the notes after them.", "structure": {"cell": {"a": 6.593, "b": 7.164, "c": 9.932, "beta": 91.36}, "sites": [["K", "2a", 0, 0, 0], ["Cr", "2d", 0, 0.5, 0.5], ["H", "8j", 0.1503, 0.1129, 0.4013], ["C", "8j", 0.1298, 0.3915, 0.2466], ["O", "4i", 0.2085, 0, 0.4449], ["O", "8j", 0.0624, 0.3194, 0.3574], ["O", "8j", 0.1907, 0.3032, 0.1512]], "relaxed_in": "r²SCAN+U (U = 1 eV on Cr)", "starting_structure": "a measured one from the Crystallography Open Database"}, "values": {"electron_mass_mₑ": 9.6, "electron_masses_by_direction_mₑ": {"along b": 5.7, "along [10−1]": 13, "at 24° from [101]": 17}, "electron_density_of_states_mass_mₑ": 6.8, "effective_density_of_conduction_states_at_300_K_per_cm3": 4.5e+20, "conduction_bottom_at": "near k = (0.14, 0, −0.25)", "distance_to_the_next_conduction_band_of_its_spin_eV": 0.01, "distance_to_the_conduction_bottom_of_the_other_spin_eV": 0.07, "hole_mass_mₑ": 7.1, "hole_masses_by_direction_mₑ": {"along b": 4.2, "along [10−1]": 7.0, "at 24° from [101]": 27}, "hole_density_of_states_mass_mₑ": 7.5, "effective_density_of_valence_states_at_300_K_per_cm3": 5.1e+20, "valence_top_at": "zone-boundary point k = (0.5, 0.5, 0)", "distance_to_the_next_valence_band_of_its_spin_eV": 0.17, "distance_to_the_valence_top_of_the_other_spin_eV": 0.29}, "ground_state": {"method": "r²SCAN+U", "program": "dft", "energy_above_hull_meV_per_atom": 54, "magnetic_order": "ferromagnetic", "kind_of_order_is_decided_in_this_method": false}, "notes_on_the_results": {"notes": ["The remaining notes are on the crystal's structure and ground state.", "The magnetic order is undecided, since the lowest states are too close to rank with confidence.", "The gap depends on the order: in r²SCAN+U and on the same k-points, another state, with opposed spins and no net moment, has a gap that is 0.08 eV wider."], "on_the_method": {"known_error": "We have no test on magnets or on bands as narrow as its electrons' and holes', whose masses depend strongly on the functional and the U, and whose real carriers often hop as small polarons."}}, "run_times": {"this_property": ["r²SCAN+U single point with band energies, 5 runs (20 atoms, 180 k-points, spin-polarised): from 12 s (bands at 1 k-point) to 45 s (bands at 294 k-points) on 16 vCPUs (AMD EPYC), summing to 2.6 min.", "BoltzTraP2, band interpolation and Boltzmann transport (20 atoms, 11 bands, 331 irreducible k-points): 6 s on 4 vCPUs (AMD EPYC).", "Together these used 42 vCPU-minutes."]}}